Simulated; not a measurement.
{"formula": "Na3RhTi2S6", "space_group": "C2/m", "property": "relaxed structure and formation energy", "method": {"name": "r²SCAN", "program": "dft", "known_error": "On compounds other than oxides and halides in our tests, it missed measured formation enthalpies by 0.06 eV per atom and volumes by 1.6% on average. Its competing phases and elements may have used any of our builds. Put on one zero, their energies agreed within 0.13 meV per atom in nine of ten, but about one magnetic run in fifty ended in another state."}, "notes": ["A learned potential took the relaxation's first steps, and DFT finished it. No distortion of lower symmetry was looked for, except any that an order of spins or orbitals brings, so the crystal may be unstable against one.", "The hull is built from a list of measured and predicted phases of these elements, in the same method. Most of those were relaxed by a learned potential and then loosely by DFT, which in a few left the potential's cell as it was.", "In our tests the cohesive energies of 22 transition metals missed by 0.4 eV per atom on average, and a compound carries its elements' errors in proportion.", "A label such as Na1 counts that element's sites, in the structure's order.", "The formation energy is relative to bcc Na, fcc Rh, ω-Ti (lower in r²SCAN than its usual form) and orthorhombic S₈.", "Our list of phases has no other structure of this formula, so none was compared.", "r²SCAN can choose the wrong magnetic order, or give one to a crystal that really has none."], "caution": "Some of these results are doubtful; see the notes after them.", "structure": {"cell": {"a": 13.331, "b": 10.73, "c": 6.154, "beta": 98.62}, "sites": [["Na", "2a", 0, 0, 0], ["Na", "2d", 0, 0.5, 0.5], ["Na", "4g", 0, 0.3305, 0], ["Na", "4h", 0, 0.1707, 0.5], ["Rh", "4i", 0.2485, 0, 0.759], ["Ti", "8j", 0.2491, 0.159, 0.2309], ["S", "4i", 0.1484, 0, 0.3982], ["S", "4i", 0.3604, 0, 0.1112], ["S", "8j", 0.1422, 0.1643, 0.875], ["S", "8j", 0.1528, 0.3385, 0.3776]], "relaxed_in": "r²SCAN", "before_relaxation": {"source": "a calculated one from the Alexandria database", "space_group": "C2/m", "cell": {"a": 6.199, "b": 10.82, "c": 6.92, "beta": 107.49}, "sites": [["Na", "2a", 0, 0, 0], ["Na", "4g", 0, 0.3305, 0], ["Rh", "2d", 0, 0.5, 0.5], ["Ti", "4h", 0, 0.1597, 0.5], ["S", "4i", 0.2468, 0, 0.7106], ["S", "8j", 0.2302, 0.3361, 0.7032]]}}, "values": {"formation_energy_eV_per_atom": -1.352, "energy_above_hull_meV_per_atom": 30, "cohesive_energy_eV_per_atom": 4.33, "band_gap_eV": 0.14, "gap_is_direct": false, "least_direct_gap_eV": 0.21, "density_g_per_cm3": 3.51, "volume_Å3_per_atom": 18.13, "magnetic_order": "ferromagnetic", "kind_of_order_is_decided_in_this_method": false, "net_moment_μB_per_formula_unit": 2.0, "dimensions_of_bonding": 3, "is_polar": false, "nearest_neighbours_Å": {"Rh–S": 2.4, "Ti–S": 2.43, "Na–S": 2.76}, "neighbours": {"Na1, Na2 and Na4": "6 S at 2.76 to 2.91 Å [NaS₆ octahedron, angles 75 to 105°]", "Na3": "6 S (2 at 2.76, 2 at 2.79 and 2 at 2.85 Å) [NaS₆ octahedron, angles 76 to 103°]", "Rh": "6 S at 2.40 to 2.44 Å [RhS₆ octahedron, angles 86 to 93°]", "Ti": "6 S at 2.43 to 2.56 Å [TiS₆ octahedron, angles 81 to 96°]", "S1, S2, S3 and S4": "1 Rh at 2.40 to 2.44 Å, 2 Ti at 2.43 to 2.56 Å and 3 Na at 2.76 to 2.91 Å"}, "shortest_distances_of_other_pairs_Å": {"Rh–Ti": 3.37, "Ti–Ti": 3.41, "Na–Na": 3.52, "Na–Ti": 3.81, "Na–Rh": 3.83}, "lowest_mixture_of_other_formulas": [{"formula": "Na2TiS3", "space_group": "C2/m", "share_of_atoms": 0.559, "formation_energy_eV_per_atom": -1.505, "structure_is_by_analogy": true}, {"formula": "NaTiS2", "space_group": "R-3m", "share_of_atoms": 0.176, "formation_energy_eV_per_atom": -1.597, "structure_is_from": "the Materials Project"}, {"formula": "Rh17S15", "space_group": "Pm-3m", "share_of_atoms": 0.157, "formation_energy_eV_per_atom": -0.553, "structure_is_from": "the Materials Project"}, {"formula": "Na2Ti3S6", "space_group": "C2/m", "share_of_atoms": 0.108, "formation_energy_eV_per_atom": -1.604, "structure_is_from": "Alexandria"}], "energy_above_that_mixture_meV_per_atom": 30}, "notes_on_the_results": {"notes": ["The crystal's relaxation began in space group C2/m with 12 atoms in the primitive cell, and didn't keep that symmetry.", "Through its 6 S, each Na shares edges with 6 Na, 2 Rh and 4 Ti, and corners with 2 Rh and 4 Ti. Through its 6 S, Rh shares edges with 6 Na and 6 Ti, and corners with 6 Na. Through its 6 S, Ti shares edges with 6 Na, 3 Rh and 3 Ti, and corners with 6 Na.", "The magnetic order is undecided, since an order that lay near or below parallel spins in rougher runs has no final run on this structure.", "The band gap is indirect, from a point near k = (0, 0.8, 0) to a point near k = (0.14, 0.48, −0.01). At their nearest, the two edges' k-points lie 0.20 Å⁻¹ apart. Both edges of the gap belong to the majority spin. The least direct gap within one spin lies at a point near k = (0, 0.67, 0). Here k is in the reciprocal axes of the conventional cell.", "Calculated moments can open a gap as narrow as this crystal's in one that is really a metal, as r²SCAN's do in TaSe₂, though a real gap may also be wider."]}, "run_times": {"relaxation_and_ground_state": ["The learned potential PET-MAD, first guess at the structure, which DFT may not use (12 atoms): 12 s on 4 vCPUs (AMD EPYC).", "r²SCAN single point (12 atoms, 45 k-points, spin-polarised): 17 s on 4 vCPUs (Intel Xeon).", "r²SCAN single point, 26 runs: from 7 s (12 atoms, 245 k-points, light settings) to 93 s (48 atoms, 96 k-points, spin-polarised, light settings) on 16 vCPUs, summing to 16 min.", "r²SCAN relaxation, 4 runs (spin-polarised, 7 steps): from 40 s (12 atoms, 180 k-points) to 98 s (24 atoms, 90 k-points) on 16 vCPUs (Intel Xeon), summing to 4.7 min.", "r²SCAN single point with band energies, 3 runs (24 atoms, 90 k-points, spin-polarised): from 40 s (bands at 37 k-points) to 75 s (bands at 107 k-points) on 16 vCPUs (Intel Xeon), summing to 3.0 min.", "Together these used 6.4 vCPU-hours."]}}